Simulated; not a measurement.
{"formula": "NaAcS2", "space_group": "I4_1/amd", "property": "spin–orbit splittings at the band edges", "method": {"name": "r²SCAN with spin–orbit coupling", "program": "dft", "known_error": "In our tests on 11 semiconductors with no atom heavier than tellurium, r²SCAN's split-off energies were typically 5% under the measured ones (in Carrier and Wei, arXiv:cond-mat/0403409), while its gaps are usually too narrow, and its spin splittings have had only one test against measurement (Sakano et al., arXiv:1205.3005)."}, "notes": ["The bands, and so the gap, were made self-consistent with spin–orbit coupling, with no atom moved.", "The crystal has an inversion, which with time reversal keeps every level twofold, so no band's spins are split.", "Coordinates of k are in the reciprocal axes of the conventional cell.", "The remaining notes are on the crystal's structure and ground state.", "The gap in r²SCAN+rVV10 is typically 20 to 30% too narrow, by our tests."], "caution": "The crystal's structure or ground state is in some doubt; see the notes after the results.", "structure": {"origin_choice": 2, "cell": {"a": 5.947, "c": 12.325}, "sites": [["Na", "4a", 0, 0.75, 0.125], ["Ac", "4b", 0, 0.25, 0.375], ["S", "8e", 0, 0.25, 0.133]], "relaxed_in": "r²SCAN+rVV10", "starting_structure": "a calculated one, made by putting other elements into a structure from the Materials Project or the Crystallography Open Database and relaxing it with the learned potential PET-OMat"}, "values": {"r²SCAN_gap_without_the_coupling_eV": 3.03, "r²SCAN_gap_with_the_coupling_eV": 2.99, "valence_top_at": "Γ", "conduction_bottom_at": "near k = (0.01, 0, 1)", "valence_spin_splitting_meV": 0, "valence_spin_splitting_coefficient_α_eV_Å": 0, "conduction_spin_splitting_meV": 0, "conduction_spin_splitting_coefficient_α_eV_Å": 0}, "ground_state": {"method": "r²SCAN+rVV10", "program": "dft", "energy_above_hull_meV_per_atom": 0, "magnetic_order": "none"}, "notes_on_the_results": {"notes": ["Without the coupling, neither edge is a threefold level that lies clear of the other bands, so no split-off energy is given.", "The remaining notes are on the crystal's structure and ground state.", "Only estimates put some other structures of this formula higher, so one may still be lower. They rest partly on a stored DFT result in the DFT code's r²SCAN, shifted by a fit to the scale of the DFT code's r²SCAN+rVV10, and partly on a structure that a learned potential relaxed, and DFT didn't."]}, "run_times": {"this_property": ["r²SCAN single point, 2 runs (8 atoms): 9 s (75 k-points) and 13 s (200 k-points) on 4 vCPUs (Intel Xeon).", "r²SCAN single point with band energies, 3 runs (8 atoms, 75 k-points): from 8 s (bands at 10 k-points) to 20 s (bands at 50 k-points) on 4 vCPUs (Intel Xeon), summing to 44 s.", "r²SCAN+SOC single point with band energies (8 atoms, 75 k-points, with a search for the band edges over many further k-points): 87 s on 16 vCPUs (Intel Xeon).", "Together these used 28 vCPU-minutes."]}}